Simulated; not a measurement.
{"formula": "ZrAu5", "space_group": "P-62m", "property": "Mössbauer parameters", "of": {"nucleus": "197Au"}, "method": {"name": "r²SCAN", "program": "dft", "known_error": "Those of linear gold(I) were 11 to 38% too small, and those of square-planar gold(III) up to 1.9 mm/s off, most of all where the measured one is near zero."}, "notes": ["Spin–orbit coupling is left out, which can move the gradients at and beside Au. In our tests it moved some heavy elements' by next to nothing, and Bi's in Bi₂Se₃ by over half.", "The line was fitted to shifts from −1.47 to +2.45 mm/s, so one outside that range may be further off."], "caution": "Some of these results are doubtful; see the notes after them.", "structure": {"cell": {"a": 5.028, "c": 4.952}, "sites": [["Zr", "1a", 0, 0, 0], ["Au", "2c", "1/3", "2/3", 0], ["Au", "3g", 0.3258, 0, 0.5]], "relaxed_in": "r²SCAN", "starting_structure": "a calculated one from the Alexandria database"}, "values": {"sites": {"Au1": {"isomer_shift_mm_per_s": null, "quadrupole_splitting_mm_per_s": 0.17, "Vzz_1e21_V_per_m2": 1.58, "asymmetry": 0, "Vzz_axis": "along c"}, "Au2": {"isomer_shift_mm_per_s": null, "quadrupole_splitting_mm_per_s": 0.86, "Vzz_1e21_V_per_m2": 8.05, "asymmetry": 0.22, "Vzz_axis": "along c"}}}, "ground_state": {"method": "r²SCAN", "program": "dft", "energy_above_hull_meV_per_atom": 54, "magnetic_order": "none"}, "notes_on_the_results": {"notes": ["The parameters are for atoms at rest. Velocities are for the γ ray of 77.3 keV. The splitting has the sign of eQVzz, for the ground level's tabulated quadrupole moment Q of +547 mb (Stone, IAEA, INDC(NDS)-0833, 2021). A site's number counts its element's sites in the structure's order.", "At Au1 the isomer shift comes out as +2.92 mm/s.", "At Au1, a coarser mesh of k-points changes the quadrupole splitting by 0.01 mm/s.", "At Au2 the isomer shift comes out as +0.53 mm/s.", "By Löwdin's projections in the DFT code, Au1's d orbitals hold 9.64 electrons, and dxy + dx²−y² − (dxz + dyz)/2 − dz² is −0.08, with z along the axis of Vzz; Au2's d orbitals hold 9.70 electrons, and dxy + dx²−y² − (dxz + dyz)/2 − dz² is +0.05, with z along the axis of Vzz. These counts move charge from anions to cations, so they compare only between sites with like neighbours, and to about 0.03 electron. A positive imbalance makes Vzz more positive, but uneven p orbitals, which aren't counted, often outweigh it.", "The isomer shift is against a source in Pt, from the density at the nucleus by a straight line that is fitted to the measured shifts of 12 sites. It misses those by nearly a fifth of their range, so the shift isn't given as a value."]}, "run_times": {"this_property": ["r²SCAN single point with electric field gradients (6 atoms, 4,352 k-points): 94 s on 4 vCPUs (Intel Xeon).", "r²SCAN single point with electric field gradients on a coarser k-mesh as a check (6 atoms, 13×13×13 k-mesh): 1.9 min on 4 vCPUs (Intel Xeon).", "r²SCAN single point (6 atoms, 10×10×10 k-mesh): 25 s on 4 vCPUs (AMD EPYC).", "Together these used 16 vCPU-minutes."]}}